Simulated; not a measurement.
{"formula": "Li3Ni2SbO6", "space_group": "C2/m", "property": "lattice thermal conductivity", "of": {"temperature_K": 300}, "method": {"name": "the phonons' Boltzmann equation with three-phonon, four-phonon and isotope scattering but none by spins, and wave-like tunnelling between branches, on forces from r²SCAN+U", "program": "The DFT code, phono3py 4.13 and FourPhonon 1.3, with our own scripts for the force constants", "known_error": "In our test of r²SCAN near 300 K on 7 crystals with such strongly damped phonons, it was typically a factor of 1.4 from the measured value, and mostly too low. None of those was a metal or a magnet, or held hydrogen."}, "notes": ["The conductivity is a mean over directions, for the perfect lattice as it is at 0 K, whether or not that survives to this temperature.", "The force constants were fitted to the forces in 58 randomly displaced supercells, with Born charges found by perturbation theory with PBEsol+U, on the crystal as relaxed in that, with a U of 6.2 eV on Ni.", "The strongest bonds set the cubic forces' share, which says little of a loosely held atom.", "The carriers' medians are weighted by the heat that each mode carries, and that of the free path needn't be the product of the other two. These medians follow whichever modes still carry the heat, so more scattering can raise them.", "Branches are counted from the lowest at each wavevector.", "The phonons' mesh has 810 wavevectors, and a listed mode's share of the heat is that of all its equivalent wavevectors together. The modes nearest Γ also stand for the longer waves that the mesh misses, so their shares, and those of the lowest frequencies, depend on the mesh. The four-phonon rates are sampled at random, so the lifetime and share of a mode that is scattered mostly that way can be far off.", "Tunnelling between branches is in the conductivity, and is left out of the shares of the heat and of the medians.", "An element's sites are numbered in the order in which the structure lists them.", "The heat capacity and the diffusivity too are the vibrations' alone.", "Wavevectors q are in the reciprocal axes of the conventional cell.", "The values leave out spin–orbit coupling.", "The remaining notes are on the crystal's structure and ground state.", "In our tests on oxides of divalent Mn or Ni, the gap in r²SCAN with a U was mostly too narrow, by up to 1.8 eV.", "r²SCAN+U can choose the wrong magnetic order, or give one to a crystal that really has none."], "caution": "Some of these results are doubtful; see the notes after them.", "values": {"conductivity_W_per_m_K": 4.8, "conductivity_by_axis_W_per_m_K": {"a": 5.5, "b": 5.4, "c": 3.6}, "principal_conductivities_W_per_m_K": [3.4, 5.4, 5.5], "isotopically_pure_conductivity_W_per_m_K": 4.8, "conductivity_in_100_nm_grains_W_per_m_K": 3.5, "conductivity_by_axis_within_one_100_nm_grain_W_per_m_K": {"a": 4.1, "b": 4.0, "c": 2.6}, "frequency_below_which_heat_is_carried_in_100_nm_grains_cm-1": {"50%": 94, "90%": 290}, "percent_of_heat_by_the_lowest_three_branches_in_100_nm_grains": 76, "lattice_thermal_diffusivity_mm2_per_s": 1.4, "isochoric_heat_capacity_MJ_per_m3_K": 3.42, "heat_carriers": {"median_free_path_nm": 26, "median_speed_km_per_s": 4.0, "median_lifetime_ps": 5.1, "percent_of_heat_capacity_that_carries_half_the_heat": 0.5}, "frequency_below_which_heat_is_carried_cm-1": {"50%": 75, "90%": 240}, "percent_of_heat_by_frequency_cm-1": {"0 to 50": 26, "50 to 100": 41, "100 to 150": 16, "150 to 200": 3, "200 to 250": 4, "250 to 300": 2, "300 to 350": 1, "350 to 400": 1, "400 to 450": 1, "over 450": 4}, "percent_of_heat_by_branch": {"1": 14, "2": 46, "3": 23, "4": 2, "5": 1, "6": 1, "7 to 36": 14}, "modes_that_carry_the_most_heat": [{"branch": 2, "at": "q = (1/9, 0, −1/9)", "equivalent_wavevectors": 2, "frequency_cm-1": 37, "speed_km_per_s": 4.2, "lifetime_ps": 76, "percent_of_heat": 5.3}, {"branch": 2, "at": "q = (0, 1/5, 0)", "equivalent_wavevectors": 2, "frequency_cm-1": 33, "speed_km_per_s": 4.4, "lifetime_ps": 62, "percent_of_heat": 4.6}, {"branch": 2, "at": "q = (1/9, 1/5, 0)", "equivalent_wavevectors": 4, "frequency_cm-1": 47, "speed_km_per_s": 4.3, "lifetime_ps": 29, "percent_of_heat": 3.6}, {"branch": 3, "at": "q = (1/9, 0, 0)", "equivalent_wavevectors": 2, "frequency_cm-1": 56, "speed_km_per_s": 7.3, "lifetime_ps": 16, "percent_of_heat": 3.2}, {"branch": 2, "at": "q = (0, 1/5, 1/9)", "equivalent_wavevectors": 4, "frequency_cm-1": 45, "speed_km_per_s": 4.3, "lifetime_ps": 24, "percent_of_heat": 3.0}, {"branch": 3, "at": "q = (0, 1/5, 0)", "equivalent_wavevectors": 2, "frequency_cm-1": 55, "speed_km_per_s": 7.3, "lifetime_ps": 14, "percent_of_heat": 2.9}, {"branch": 3, "at": "q = (0, 0, 1/9)", "equivalent_wavevectors": 2, "frequency_cm-1": 46, "speed_km_per_s": 5.8, "lifetime_ps": 15, "percent_of_heat": 2.0}, {"branch": 3, "at": "q = (1/9, 1/5, −1/9)", "equivalent_wavevectors": 4, "frequency_cm-1": 79, "speed_km_per_s": 6.9, "lifetime_ps": 5.7, "percent_of_heat": 1.8}], "heat_capacity_weighted_anharmonic_linewidth_percent_of_frequency": 4.8, "that_linewidth_without_four_phonon_scattering_percent": 2.4, "cubic_forces_at_classical_thermal_displacements_percent_of_harmonic": 16, "four_phonon_percent_of_heat_carrying_phonons_scattering": 19, "tunnelling_percent_of_conductivity": 11}, "structure": {"cell": {"a": 5.181, "b": 8.964, "c": 5.135, "beta": 109.74}, "sites": [["Li", "2a", 0, 0, 0], ["Li", "4g", 0, 0.3248, 0], ["Ni", "4h", 0, 0.1664, 0.5], ["Sb", "2d", 0, 0.5, 0.5], ["O", "4i", 0.2578, 0, 0.7287], ["O", "8j", 0.237, 0.3404, 0.7333]], "relaxed_in": "r²SCAN+U (U = 2.4 eV on Ni)", "starting_structure": "a measured one from the Crystallography Open Database"}, "ground_state": {"method": "r²SCAN+U", "program": "dft", "energy_above_hull_meV_per_atom": 0, "magnetic_order": "antiferromagnetic"}, "notes_on_the_results": {"notes": ["The direction of the lowest principal value lies 2° from the normal to a and b.", "The forces are those of the antiferromagnetic state that was calculated, at 0 K. Its spins then have less symmetry than the crystal, so the fit averages the force constants over their domains, and misses the harmonic forces by 0.7%. Heat that the spins carry is left out, and so is their scattering of phonons. That scattering would lower the lattice's part, above all where the spins are disordered. In our test at 300 K, MnF₂, MnO and MnTe, and NiO and Fe₂O₃ with a U, came out at 0.7 to 1.4 times their measured conductivities, but Cr₂O₃ at 3.4 times.", "The conductivity would be 32% higher without four-phonon scattering, and unchanged in the relaxation-time approximation.", "Our own correction for the longest sound waves, which phono3py's mesh samples poorly, gives 14% of the conductivity.", "The grains' walls are taken to scatter every phonon. The conductivity in grains includes 0.55 W/(m K) of tunnelling, which was calculated again with the walls' scattering added to the modes' widths. The values by axis within one grain include tunnelling.", "Tunnelling isn't calculated again for the mean values without four-phonon scattering and with one isotope of each element, but is held at 0.55 W/(m K).", "By the fitted force constants, the lowest optical mode at Γ is 144 cm⁻¹, with 59% of its kinetic energy on Li (48% on Li1 and 11% on Li2), 19% on Sb and 18% on Ni; and the lowest mode of the waves that double the cell, at q = (0, 0, 1/2), is 72 cm⁻¹, moving the atoms mostly along b, with 39% of its kinetic energy on Sb, 36% on Ni and 24% on O (16% on O2). A mode can be low because its atoms are heavy, so these shares needn't show which atom is held most loosely.", "At 300 K its phonons are strongly damped. Heat then also shifts their frequencies, which is left out, and can change the value by a third or more.", "A separate calculation of its harmonic spectrum, by frozen waves, found no imaginary mode at its own wavevectors.", "The remaining notes are on the crystal's structure and ground state.", "Learned potentials relaxed some other structures of this formula and put them higher, and DFT didn't calculate them, so one may still be lower."]}, "run_times": {"this_property": ["Drawing of randomly displaced supercells: 4 s on 4 vCPUs (AMD EPYC).", "r²SCAN+U single point, 62 runs (spin-polarised): from 10 s (72 atoms, 4 k-points) to 58 s (120 atoms, 2×2×2 k-mesh) on 16 vCPUs (AMD EPYC), summing to 32 min.", "PBEsol+U single point, 2 runs (24 atoms, spin-polarised): 7 s (48 k-points) and 17 s (192 k-points) on 16 vCPUs (AMD EPYC).", "PBEsol+U relaxation (24 atoms, 48 k-points, spin-polarised, 6 steps): 16 s on 16 vCPUs (AMD EPYC).", "PBEsol+U single point with band energies, 2 runs (24 atoms, 192 k-points, spin-polarised): 21 s (bands at 34 k-points) and 31 s (bands at 133 k-points) on 16 vCPUs (AMD EPYC).", "PBEsol+U DFPT permittivity and Born charges with their ground state (24 atoms, 48 k-points, further k-points of its own for the field's response, spin-polarised): 39 s on 16 vCPUs (AMD EPYC).", "phono3py and FourPhonon, phonon Boltzmann transport with three-phonon scattering and randomly sampled four-phonon processes, after a fit of force constants to given forces (12 atoms, 810 three-phonon q-points): 10 min on 16 vCPUs (AMD EPYC).", "Together these used 12 vCPU-hours."]}}